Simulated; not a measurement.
{"formula": "LiAgIn2Se4", "space_group": "I-4", "property": "spin–orbit splittings at the band edges", "method": {"name": "r²SCAN with spin–orbit coupling", "program": "dft", "known_error": "In our tests on 11 semiconductors with no atom heavier than tellurium, r²SCAN's split-off energies were typically 5% under the measured ones (in Carrier and Wei, arXiv:cond-mat/0403409), while its gaps are usually too narrow, and its spin splittings have had only one test against measurement (Sakano et al., arXiv:1205.3005)."}, "notes": ["The bands, and so the gap, were made self-consistent with spin–orbit coupling, with no atom moved.", "The remaining notes are on the crystal's structure and ground state.", "r²SCAN+rVV10 puts Cu's and Ag's filled d levels too high, so such a compound's gap is typically 0.6 to 1.1 eV too narrow, and can close."], "structure": {"cell": {"a": 6.04, "c": 11.713}, "sites": [["Li", "2a", 0, 0, 0], ["Ag", "2c", 0, 0.5, 0.25], ["In", "2b", 0, 0, 0.5], ["In", "2d", 0, 0.5, 0.75], ["Se", "8g", 0.2421, 0.2489, 0.8789]], "relaxed_in": "r²SCAN+rVV10", "starting_structure": "a calculated one, made by putting other elements into a structure from the Materials Project or the Crystallography Open Database and relaxing it with the learned potential PET-OMat"}, "values": {"r²SCAN_gap_without_the_coupling_eV": 1.31, "r²SCAN_gap_with_the_coupling_eV": 1.23, "valence_top_at": "Γ", "conduction_bottom_at": "Γ", "valence_split_off_energy_eV": 0.24, "valence_spin_splitting_meV": 0, "valence_spin_splitting_coefficient_α_eV_Å": 0.07, "conduction_spin_splitting_meV": 0, "conduction_spin_splitting_coefficient_α_eV_Å": "under 0.05"}, "ground_state": {"method": "r²SCAN+rVV10", "program": "dft", "energy_above_hull_meV_per_atom": 0, "magnetic_order": "none"}, "notes_on_the_results": {"notes": ["Without the coupling, the valence edge at Γ has three levels within 28 meV. With it, the second pair of levels there lies 23 meV lower than the first, and the third 256 meV lower. That fits one threefold level which the crystal field has split, with a split-off energy of 243 meV, though the levels' orbitals weren't examined.", "Without the coupling, the conduction edge isn't a threefold level that lies clear of the other bands, so it gets no split-off energy.", "Spins at the valence edge: the band's two branches lie within 1 meV of each other. Near Γ they part by 2αk, with a linear coefficient α of 0.07 eV Å across [0 0 1] and next to nothing along it. The spins turn the opposite way to k as k goes round the point, in Dresselhaus's pattern. Their component along any one axis makes up at most 50% of their squared length, with each direction of k weighted by its splitting squared. Rashba's pattern makes up 0% of the spins' squared length, with the same weights.", "Spins at the conduction edge: the band's two branches lie within 1 meV of each other. Near Γ they have no splitting that is linear in k, or one with a coefficient under 0.05 eV Å. The fit gives about 0.006, which is too small to be resolved here."]}, "run_times": {"this_property": ["r²SCAN single point, 2 runs (8 atoms): 6 s (4×4×4 k-mesh) and 10 s (200 k-points) on 4 vCPUs (AMD EPYC).", "r²SCAN single point with band energies, 2 runs (8 atoms, 4×4×4 k-mesh): 7 s (bands at 3 k-points) and 15 s (bands at 62 k-points) on 4 vCPUs (AMD EPYC).", "r²SCAN+SOC single point with band energies (8 atoms, 4×4×4 k-mesh, with a search for the band edges over many further k-points): 23 s on 16 vCPUs (AMD EPYC).", "Together these used 8.7 vCPU-minutes."]}}